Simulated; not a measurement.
{"formula": "Na2AuZn3", "space_group": "R-3m", "property": "relaxed structure and formation energy", "method": {"name": "r²SCAN", "program": "dft", "known_error": "On alloys and other crystals with few anions or none in our tests, it missed measured formation enthalpies by 0.05 eV per atom and volumes by 1.5% on average. Its competing phases and elements may have used any of our builds. Put on one zero, their energies agreed within 0.13 meV per atom in nine of ten, but about one magnetic run in fifty ended in another state."}, "notes": ["A learned potential took the relaxation's first steps, and DFT finished it. No distortion of lower symmetry was looked for, except any that an order of spins or orbitals brings, so the crystal may be unstable against one.", "The values with spin–orbit coupling rest on a further run, with no atom moved. All the others leave it out.", "The hull is built from a list of measured and predicted phases of these elements, in the same method. Most of those were relaxed by a learned potential and then loosely by DFT, which in a few left the potential's cell as it was.", "In our tests the cohesive energies of 22 transition metals missed by 0.4 eV per atom on average, and a compound carries its elements' errors in proportion.", "The states at the Fermi level are averaged over about 0.1 eV.", "The formation energy is relative to bcc Na, fcc Au and hcp Zn."], "caution": "Some of these results are doubtful; see the notes after them.", "structure": {"cell": {"a": 5.33, "c": 13.374}, "sites": [["Na", "6c", 0, 0, 0.3728], ["Au", "3a", 0, 0, 0], ["Zn", "9d", 0.5, 0, 0.5]], "relaxed_in": "r²SCAN", "before_relaxation": {"source": "a calculated one from the Alexandria database", "space_group": "R-3m", "cell": {"a": 5.432, "c": 13.559}, "sites": [["Na", "6c", 0, 0, 0.373], ["Au", "3a", 0, 0, 0], ["Zn", "9d", 0.5, 0, 0.5]]}}, "values": {"formation_energy_eV_per_atom": -0.19, "energy_above_hull_meV_per_atom": 33, "cohesive_energy_eV_per_atom": 1.86, "band_gap_eV": 0.0, "states_at_fermi_level_per_eV_per_atom": 0.45, "unenhanced_sommerfeld_coefficient_mJ_per_K2_per_mol_of_atoms": 1.06, "density_g_per_cm3": 6.65, "volume_Å3_per_atom": 18.28, "magnetic_order": "none", "formation_energy_with_spin_orbit_eV_per_atom": -0.194, "band_gap_with_spin_orbit_eV": 0.0, "states_at_fermi_level_with_spin_orbit_per_eV_per_atom": 0.47, "dimensions_of_bonding": 3, "is_polar": false, "nearest_neighbours_Å": {"Zn–Zn": 2.66, "Au–Zn": 2.71, "Na–Au": 3.12}, "neighbours": {"Na": "3 Au at 3.12 Å, 9 Zn at 3.16 Å and 4 Na (3 at 3.25 and 1 at 3.40 Å)", "Au": "6 Zn at 2.71 Å and 6 Na at 3.12 Å [icosahedron]", "Zn": "4 Zn at 2.66 Å, 2 Au at 2.71 Å and 6 Na at 3.16 Å [icosahedron]"}, "lowest_mixture_of_other_formulas": [{"formula": "Na3Zn16", "space_group": "P4/nnc", "share_of_atoms": 0.5, "formation_energy_eV_per_atom": -0.101, "structure_is_by_analogy": true}, {"formula": "Na2Au", "space_group": "I4/mcm", "share_of_atoms": 0.263, "formation_energy_eV_per_atom": -0.284, "structure_is_from": "the Materials Project"}, {"formula": "NaAuZn", "space_group": "Pnma", "share_of_atoms": 0.237, "formation_energy_eV_per_atom": -0.309, "structure_is_from": "Alexandria"}], "energy_above_that_mixture_meV_per_atom": 8}, "notes_on_the_results": {"notes": ["The crystal lies 33 meV per atom above another structure of this formula, one built by analogy with a form of Na₂PtZn₃, in space group P6_3/mmc. That structure has a formation energy of −0.223 eV per atom and 18.1 Å³ per atom, and is listed with 12 atoms in its primitive cell. On its own mesh of k-points, that structure's gap is zero in r²SCAN.", "The relaxed crystal is itself among the listed phases, one from Alexandria.", "No lower state came from starting with parallel spins."]}, "run_times": {"relaxation_and_ground_state": ["The learned potential PET-MAD, first guess at the structure, which DFT may not use (6 atoms): 12 s on 4 vCPUs (AMD EPYC).", "r²SCAN single point, 5 runs (6 atoms): from 8 s (7×7×7 k-mesh, light settings) to 16 s (1,024 k-points) on 4 vCPUs (Intel Xeon), summing to 58 s.", "r²SCAN relaxation (6 atoms, 7×7×7 k-mesh, 5 steps): 16 s on 4 vCPUs (Intel Xeon).", "r²SCAN single point with band energies (6 atoms, 432 k-points, bands at 209 k-points): 14 s on 4 vCPUs (Intel Xeon).", "r²SCAN single point with density of states (6 atoms, 6×6×6 k-mesh, 12×12×12 k-mesh for the density of states): 15 s on 4 vCPUs (Intel Xeon).", "r²SCAN+SOC single point with density of states (6 atoms, 6×6×6 k-mesh, 12×12×12 k-mesh for the density of states): 11 s on 16 vCPUs (Intel Xeon).", "Together these used 11 vCPU-minutes."]}}